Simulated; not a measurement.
{"material": "amorphous Sn₆₉Si₂₃In₈ oxide", "nominal_atomic_percent": {"In": 2.7, "O": 66.22, "Si": 7.77, "Sn": 23.31}, "how_its_cells_were_made": "The learned potential PET-MAD-S 1.6 cooled 6 melts of about 99 atoms (starting temperature 3400 to 3900 K) at 75 to 85 K/ps, with its pressure corrected to DFT's, to 45% of their starting temperature, and then to 300 K in a few ps. VASP, in r²SCAN+rVV10 without spin, then relaxed each glass's atoms and volume at 0 K. Springs kept the hot anions from pairing. So fast a quench leaves more disorder than a real glass has, and the composition may really crystallise or unmix.", "cell": "Number 2 of 6. One cell's values scatter about the glass's.", "atoms_in_the_cell": {"In": 4, "O": 66, "Si": 7, "Sn": 23}, "structure": {"method": "A learned potential's quench, last relaxed in r²SCAN+rVV10 by our DFT code.", "cubic_cell_side_angstrom": 10.869, "positions_angstrom": {"In": [[10.48, 3.67, 5.76], [5.56, 10.46, 6.29], [2.71, 7.54, 8.3], [7.82, 0.69, 10.18]], "O": [[10.09, 6.12, 6.09], [3.71, 8.72, 9.71], [1.89, 0.51, 3.91], [7.76, 0.29, 3.87], [3.81, 1.9, 5.81], [4.49, 5.22, 4.03], [2.28, 5.0, 1.96], [0.27, 4.46, 10.18], [5.22, 5.0, 1.06], [5.89, 4.5, 8.84], [5.12, 2.43, 2.75], [9.49, 7.01, 9.83], [4.04, 2.37, 0.54], [8.04, 6.29, 2.63], [6.86, 2.17, 0.99], [6.55, 1.42, 6.28], [1.78, 8.33, 6.58], [7.71, 2.31, 8.84], [9.1, 8.32, 1.23], [1.43, 4.53, 5.46], [6.65, 6.88, 10.5], [9.01, 0.25, 7.15], [2.98, 3.58, 7.47], [10.41, 1.65, 4.95], [0.87, 7.03, 3.86], [9.55, 8.64, 7.37], [8.68, 0.0, 1.07], [4.75, 1.62, 8.63], [2.83, 5.55, 9.97], [4.49, 0.27, 2.1], [1.5, 1.82, 1.15], [9.41, 2.55, 2.03], [8.52, 4.89, 8.3], [3.57, 8.66, 1.44], [7.4, 5.63, 5.09], [0.88, 9.1, 9.02], [8.32, 3.24, 5.49], [10.77, 3.39, 7.82], [1.1, 7.7, 0.22], [7.35, 3.77, 3.0], [3.26, 6.16, 5.96], [4.69, 6.73, 8.35], [9.11, 8.26, 4.11], [3.02, 0.24, 10.36], [1.22, 0.74, 7.25], [9.79, 1.73, 10.24], [5.81, 0.3, 0.02], [5.51, 7.22, 5.64], [10.86, 9.97, 5.27], [8.74, 9.81, 9.35], [10.3, 5.9, 1.39], [9.69, 4.67, 3.99], [4.55, 10.42, 4.53], [6.59, 10.17, 8.31], [6.63, 8.72, 3.23], [2.16, 2.43, 9.47], [3.71, 7.82, 3.85], [3.86, 10.37, 7.54], [1.14, 6.14, 7.91], [2.91, 3.13, 3.73], [0.47, 10.23, 0.48], [8.27, 4.26, 0.35], [7.54, 7.14, 7.2], [7.39, 9.42, 6.13], [10.42, 10.81, 2.93], [5.43, 4.11, 6.33]], "Si": [[2.61, 1.76, 10.87], [5.33, 1.5, 1.28], [8.0, 3.2, 1.62], [0.36, 0.33, 4.31], [8.23, 9.75, 7.68], [4.24, 6.67, 4.75], [8.09, 4.4, 4.28]], "Sn": [[4.8, 10.41, 9.34], [1.23, 5.75, 0.56], [3.4, 3.99, 5.53], [9.39, 6.61, 7.86], [1.17, 6.56, 5.75], [2.96, 1.47, 7.64], [5.01, 5.79, 10.16], [8.42, 1.17, 5.46], [4.0, 4.15, 2.31], [3.7, 1.27, 3.86], [4.71, 9.23, 2.89], [6.08, 5.82, 7.22], [7.41, 7.69, 5.0], [2.27, 9.32, 0.17], [0.46, 9.79, 7.16], [8.55, 9.73, 2.71], [6.12, 2.76, 7.75], [10.47, 1.1, 1.19], [9.97, 6.55, 3.23], [10.19, 8.82, 10.43], [8.28, 6.38, 0.65], [9.37, 3.49, 9.4], [1.56, 4.28, 8.66]]}}, "density": {"method": "The volume that VASP's r²SCAN+rVV10 gave after the learned potential's quench.", "known_error": "It was 4% from the measured density (root mean square) in 45 oxide glasses and dense films.", "g_per_cm3": 5.74}, "thermal_conductivity": {"method": "Calculated by the harmonic theory of Allen and Feldman, in r²SCAN+rVV10 without spin, by our plane-wave PAW DFT code. That relaxed the cell's atoms again at its volume, to 0.003 eV/Å, and found its force constants by perturbation theory, at 500 eV and Γ. They were interpolated to 4×4×4 wavevectors, with the long-ranged forces of the Born charges. A mode's diffusivity sums its couplings to the others by the heat flux, and we gave that sum's delta function a Gaussian's standard deviation of 1.2 meV, which is four spacings of the lower half of the modes. The modes have Bose–Einstein statistics, and the structure is frozen at every temperature. Anharmonicity, the long free paths of sound waves, any electrons' heat and a film's interfaces are left out.", "known_error": "It usually reads low, and it failed its check on films. For about 55 bulk oxide glasses at room temperature, it gave a median 0.8 of the measured value, and 0.65 to 1.1 for eight in ten. About a quarter of those were measured as diffusivities, which we multiplied by our own heat capacities. For 19 oxide and nitride films the median was 0.8 too, but that range was 0.5 to 1.6, and it predicted the changes between one laboratory's films no better than assuming none. In–Zn and In–Ga–Zn oxides read 0.45 to 0.75, and no oxide of Hf or Zr could be checked. Other temperatures are nearly unchecked, and the cold values can be much lower still, as Si₃N₄'s was at 100 K.", "cautions": ["Some of these results are doubtful; see the notes after them."], "at_300_k_w_per_m_k": 0.7, "along_x_y_and_z_at_300_k_w_per_m_k": [0.699, 0.673, 0.728], "by_temperature_w_per_m_k": {"100 K": 0.386, "150 K": 0.509, "200 K": 0.595, "250 K": 0.656, "300 K": 0.7, "400 K": 0.755, "500 K": 0.786, "600 K": 0.805}, "notes_on_the_results": {"cautions": ["In this cell, some interpolated modes away from Γ are imaginary, and are left out."]}}, "dielectric_response": {"method": "Perturbation theory in r²SCAN+rVV10 by our DFT code, on a shifted 2×2×2 mesh, with the ions' part from the harmonic modes at Γ. One soft mode can dominate that part in a cell.", "known_error": "These weren't themselves checked against measurements. In 356 oxide cells both constants were a median 2% above those of a method in VASP, whose static constant erred by about 25% against measured oxides. That one was 1.6 to 1.8 times too high for five of nine films with much La or Zr, and only 0.4 to 0.6 of the four highest measured constants, those of Nb₂O₅, SrTa₂O₆, LaLuO₃ and a bismuth borate.", "electronic_dielectric_constant": 3.81, "static_dielectric_constant": 15.7, "mean_born_charges_e": {"In": 3.3, "O": -1.98, "Si": 3.52, "Sn": 4.04}}, "run_times": ["r²SCAN+rVV10 relaxation, perturbation theory with a field and Allen–Feldman sums in our DFT code (100 atoms): 565 s on 16 vCPUs (AMD EPYC)."]}